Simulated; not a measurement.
{"formula": "Cu2HfTe3", "space_group": "C2/m", "property": "point defect", "of": {"defect": "Mg on Cu's site", "site": ["Cu", "4i", 0.0487, 0, 0.1492]}, "method": {"name": "r²SCAN supercell at one k-point, searched from several starting structures in PBEsol, corrected for its size, and set against HSE06's band edges", "program": "VASP 6.6.1, with our DFT code for the band edges and the permittivity, and pydefect 0.10.1 for the correction", "known_error": "Twenty donors' levels were 0.15 eV from measured ones on average, but the seven deeper than 0.1 eV were 0.4 off and the worst 1.4; formation energies were 0.5 eV off for Schottky and Frenkel pairs, nearly all in halides, and a like calculation of neutral oxygen vacancies was 0.8 eV off."}, "notes": ["Only the nearest neighbours are listed, so longer bonds may be left out.", "The remaining notes are on the crystal's structure and ground state.", "The ground state's two gaps alone don't show whether spin–orbit coupling has inverted the bands.", "r²SCAN puts Cu's and Ag's filled d levels too high, so such a compound's gap is typically 0.6 to 1.1 eV too narrow, and can close."], "caution": "Some of these results are doubtful; see the notes after them.", "values": {"host_band_gap_eV": 0.55, "stable_charges": [1, 0], "transition_levels": [{"charges": "+1/0", "above_valence_band_eV": 0.49, "below_conduction_band_eV": 0.06, "kind": "shallow donor"}], "formation_energy_with_fermi_level_at_valence_band_top_eV": {"+1": 0.83, "0": 1.32}, "formation_energy_with_fermi_level_in_mid_gap_eV": 1.1, "growth_for_these_energies": {"favours_the_defect": "most", "chemical_potentials_from_elements_at_0_K_eV": {"Mg": -1.76, "Cu": 0.0}, "in_equilibrium_with": ["elemental Cu", "solid HfTe₂ from the Materials Project", "solid MgTe from the Materials Project"]}}, "structure": {"cell": {"a": 20.421, "b": 4.079, "c": 7.314, "beta": 98.89}, "sites": [["Cu", "4i", 0.0487, 0, 0.1492], ["Cu", "4i", 0.2859, 0, 0.5752], ["Hf", "4i", 0.3535, 0, 0.9469], ["Te", "4i", 0.0807, 0, 0.8226], ["Te", "4i", 0.2496, 0, 0.2176], ["Te", "4i", 0.4152, 0, 0.6389]], "relaxed_in": "r²SCAN", "starting_structure": "a measured one from the Crystallography Open Database"}, "ground_state": {"method": "r²SCAN", "program": "our DFT code", "energy_above_hull_meV_per_atom": 0, "magnetic_order": "none"}, "notes_on_the_results": {"notes": ["Charges from +1 to −1 were calculated, in a supercell of 48 atoms whose images lie 11.0 Å apart. There, at one mean-value k-point, away from Γ, VASP relaxed eleven defect structures with PBEsol, and then, with r²SCAN, the best at each charge that the defect held. A relaxation stops, often at its first step in the second functional, once it is predicted to gain under 4 meV more in the first or 8 meV in the second, and that gain is counted. One that runs out of steps may have up to 50 meV left. The size correction (after Kumagai and Oba) uses a static permittivity of 11 to 22 by axis, from our DFT code's perturbation theory with r²SCAN. That functional gives this crystal a direct gap of only 0.42 eV, so the permittivity is a rough one, from a coarse k-mesh that avoids the points of high symmetry. Of two sites it is on the one that is lowest at a charge of +1, by 0.11 eV in PBEsol. Its other charges were started only there, and on another site its levels may differ.", "Aligned by the mean electrostatic potential, HSE06's valence-band top lies 0.30 eV below r²SCAN's, and its conduction-band bottom 0.03 eV above r²SCAN's, whose gap is 0.21 eV with the supercell's settings. These values leave out spin–orbit coupling, which narrows the ground state's gap by 0.10 eV. Unless it is said below, a deep level stays put while those edges move, so its depth changes by that edge's shift.", "The level (+1/0) is shallow: no deeper state of its electron was found by a search that began in PBEsol, and a hydrogen-like model with a calculated band mass of 0.93 free-electron masses binds it by roughly 0.057 eV.", "At a charge of +1, it has 4 Te at 2.68 to 2.78 Å and 1 Cu at 2.85 Å, where Cu had 4 Te at 2.57 to 2.68 Å, 1 Cu at 2.72 Å and 2 Hf at 3.01 Å (of which 2 Hf are now 3.38 Å away), and lies 0.4 Å off the site.", "At a charge of −1 the extra electrons spread widely from each of the search's usual starting structures that settled in PBEsol, whose conduction band lies too low. A DX centre isn't ruled out."]}, "run_times": {"this_property": ["Our DFT code, r²SCAN single point (12 atoms, 36 k-points): 8 s on 4 vCPUs (AMD EPYC 9R45).", "Our DFT code, HSE06 single point with band energies, 3 runs (12 atoms, 64 k-points): from 3.5 min (bands at 3 k-points) to 6.2 min (bands at 10 k-points) on 16 vCPUs (AMD EPYC), summing to 15 min.", "Our DFT code, HSE06 single point (12 atoms, 64 k-points): 3.0 min on 16 vCPUs (AMD EPYC).", "Our DFT code, r²SCAN single point with band energies (12 atoms, 80 k-points, bands at 4 k-points): 13 s on 4 vCPUs (Intel Xeon 6975P-C).", "Our DFT code, r²SCAN DFPT permittivity and Born charges with their ground state (12 atoms, 36 k-points): 3.2 min on 16 vCPUs (AMD EPYC).", "Our DFT code, r²SCAN DFPT Γ-point phonons with their ground state (12 atoms, 36 k-points): 29 min on 16 vCPUs (Intel Xeon).", "pydefect, finite-size charge corrections, 10 runs: 2 to 3 s each on 4 vCPUs (AMD EPYC), summing to 28 s.", "Its runs, timed or not, include those on the perfect crystal, and any on an element, but not those behind its hull of competing phases."]}}